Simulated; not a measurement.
{"formula": "PrBS3", "space_group": "Pna2_1", "property": "piezoelectric response", "method": {"name": "r²SCAN, from the Berry phases and stresses of strained cells, the Born charges and the vibrations at Γ, at 0 K", "program": "our DFT code", "known_error": "In our tests of r²SCAN on three crystals like wurtzite, d₃₃ was 2 to 20% from the measured one, and a soft crystal's coefficients, or those whose electrons' and atoms' parts largely cancel, can be much further off; none of those tests used our PAW files with 4f in the core."}, "notes": ["The coefficients are the independent ones of one domain, in Voigt's notation, with x along a and y in the plane of a and b. e is for a held strain, and d for a free crystal. Both change sign in the inverted crystal.", "The remaining notes are on the crystal's structure and ground state.", "Pr is calculated as trivalent, with its 4f electrons held in the core, so their moment and levels are left out. Its PAW file is pslibrary's, regenerated with an added f projector that was set by agreement with VASP.", "The gap in r²SCAN is usually too narrow, but the 4f levels that are left out, above all Pr's and Tb's, can really lie inside a wide gap, and make the real one narrower still."], "structure": {"cell": {"a": 7.676, "b": 6.034, "c": 8.99}, "sites": [["Pr", "4a", 0.1144, 0.0713, 0], ["B", "4a", 0.146, 0.5963, 0.1715], ["S", "4a", -0.0017, 0.4039, 0.5133], ["S", "4a", 0.1725, 0.8348, 0.2937], ["S", "4a", 0.2041, 0.8665, 0.7022]], "relaxed_in": "r²SCAN", "starting_structure": "a measured one from the Crystallography Open Database"}, "values": {"largest_longitudinal_e_C_per_m2": 0.34, "largest_longitudinal_d_pC_per_N": 5.3, "largest_shear_d_pC_per_N": 9.8, "size_of_hydrostatic_d_pC_per_N": 2.2, "largest_longitudinal_g_mV_m_per_N": 49.8, "largest_thickness_coupling_k2_percent": 1.3, "largest_shear_thickness_coupling_k2_percent": 3.2, "largest_clamped_film_e31f_C_per_m2": 0.37, "largest_harvesting_figure_GPa": 1.3, "e_C_per_m2": {"e15": -0.35, "e24": -0.08, "e31": -0.21, "e32": -0.16, "e33": 0.05}, "d_pC_per_N": {"d15": -9.8, "d24": -1.9, "d31": -5.4, "d32": 0.0, "d33": 3.2}, "elastic_constants_GPa": {"C11": 67.3, "C12": 53.0, "C13": 47.9, "C22": 90.7, "C23": 40.3, "C33": 97.4, "C44": 40.1, "C55": 35.3, "C66": 28.0}}, "ground_state": {"method": "r²SCAN", "program": "our DFT code", "energy_above_hull_meV_per_atom": 0, "magnetic_order_without_4f_moments": "none"}, "notes_on_the_results": {"notes": ["The longitudinal e is largest in size along (x, y, z) = (0.83, 0.00, 0.56), at −0.34 C/m². Of that, +0.14 comes from the electrons with the atoms held, and −0.48 from the atoms' shifts.", "A plate's most nearly longitudinal thickness vibration has a coupling k² of up to 1.3%, with the plate's normal along (x, y, z) = (0.90, 0.00, 0.44). Along it, the static permittivity with the cell held is 11.8, and the stiffness against stretching is 85 GPa. A shear thickness vibration's k² is up to 3.2%, with the normal along a. Its motion is along (x, y, z) = (0.00, 0.00, 1.00), with an e of 0.35 C/m² in size and a stiffness at zero field of 35.3 GPa. The static permittivity along that normal is 11.7.", "In a film that its substrate holds in the plane, the transverse coefficient e₃₁,f, which is the charge on its faces for a stretch in the plane, is up to 0.37 C/m² in size, with the film's normal along (x, y, z) = (0.85, 0.00, 0.53). With that normal, e₃₁,f is +0.37 C/m² for a stretch along (x, y, z) = (−0.53, 0.00, 0.85), against +0.09 for one across that. Of the +0.37, +0.03 comes from the electrons with the atoms held, and +0.34 from the atoms' shifts. The harvesting figure e₃₁,f²/ε is up to 1.3 GPa, with the normal along (x, y, z) = (0.85, 0.00, 0.53), where the film's relative permittivity is 11.9.", "In size, the largest longitudinal d is 5.3 pC/N, along (x, y, z) = (0.85, 0.00, 0.53). The largest voltage coefficient g of a plate with electrodes on its faces, which is d over the free crystal's permittivity, both along its normal, is 49.8 mV m/N, along (x, y, z) = (0.85, 0.00, 0.52). The largest shear coefficient of any cut is 9.8 pC/N in size, with the field along a, and the shear in a plane that contains the field. The hydrostatic coefficient, which is the polarisation that an equal pressure on all sides gives, is 2.2 pC/N in size. For a field along the polar axis, in whichever sense gives the larger result, the least of the three principal strain coefficients is −3.2 pC/N."]}, "run_times": {"this_property": ["Our DFT code, r²SCAN DFPT Γ-point phonons, permittivity and Born charges with their ground state (20 atoms, 54 k-points, 96-point k-mesh for the field's response in a reduced basis): 11 min on 16 vCPUs (AMD EPYC).", "Our DFT code, r²SCAN single point with Berry-phase polarisation, 7 runs (20 atoms, 48 k-points): 25 to 30 s each on 4 vCPUs (AMD EPYC), summing to 3.3 min.", "Together these used 3.3 vCPU-hours."]}}